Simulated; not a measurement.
{"formula": "Ag5AsSe6", "space_group": "C2/m", "property": "optical response and colour of a metal", "method": {"name": "r²SCAN", "program": "dft", "known_error": "In our tests on 21 metals, its reflectance near 633 nm missed the measured one by 4 percentage points in the median, but by 19 to 28 in copper, TiN and AuAl₂, and in an earlier test by 38 in VN."}, "notes": ["The spectrum is that of independent particles, without local fields or spin–orbit coupling. The free electrons' damping isn't calculated, but taken as 0.1 eV. The transitions between bands are smeared by 0.1 eV, and their lifetimes, which would smooth peaks and dips, are left out.", "A reflectance is a flat surface's at normal incidence, and the colour is that of its mirror reflection in daylight. They and ε are means over polarisations. The film is free-standing and has that mean ε, and the sunlight is AM1.5G. The sphere is far smaller than the wavelength, and a value for a range is a mean over photon energy. The dip is the lowest clear local minimum from 390 to 750 nm, and its place is only rough.", "r²SCAN puts the filled d bands of Ag too high, so any transitions from them begin too low, in a true metal by some tenths of an eV.", "The lowest plasmon is taken as the first energy at which ε₁ rises through zero with an ε₂ under 2, or under 5 if that zero is sharp. The strongest peak of energy loss can lie far higher."], "structure": {"cell": {"a": 6.845, "b": 11.588, "c": 6.783, "beta": 110.73}, "sites": [["Ag", "2a", 0, 0, 0], ["Ag", "4g", 0, 0.3418, 0], ["Ag", "4h", 0, 0.1721, 0.5], ["As", "2d", 0, 0.5, 0.5], ["Se", "4i", 0.2382, 0, 0.7166], ["Se", "8j", 0.2256, 0.3377, 0.7593]], "relaxed_in": "r²SCAN", "starting_structure": "a calculated one from the Alexandria database"}, "values": {"unscreened_plasma_energy_of_free_electrons_eV": 3.47, "least_unscreened_plasma_energy_over_polarisations_eV": 3.17, "polarisation_of_plasmon_and_onset": "in the direction in which the crystal conducts best", "lowest_plasmon_eV": 2.02, "interband_onset_eV": null, "width_of_clear_window_above_plasmon_eV": 0.0, "reflectance_percent": {"450 nm": 40, "550 nm": 33, "633 nm": 35, "650 nm": 42}, "permittivity_at_633_nm": {"ε1": 0.59, "ε2": 4.5}, "dip_in_reflectance": {"wavelength_nm": 600, "reflectance_percent": 28}, "interband_ε2": {"0.5 eV": 93, "0.75 eV": 55, "1 eV": 27, "1.25 eV": 14, "1.5 eV": 7.9, "2 eV": 4.4, "3 eV": 11, "5 eV": 6.1}, "colour_CIELAB": {"L*": 64, "a*": 0, "b*": -9, "C*": 9}, "sunlight_absorbed_by_an_opaque_piece_percent": 43, "daylight_through_a_10_nm_film_percent": 48, "width_of_hyperbolic_range_eV": 0.0, "absorption_of_a_small_sphere_in_water_um2_per_um3": {"400 to 700 nm": 21, "700 to 1350 nm": 8.3}, "mean_interband_ε2_from_800_to_2500_nm": 35}, "ground_state": {"method": "r²SCAN", "program": "dft", "energy_above_hull_meV_per_atom": 48, "magnetic_order": "none"}, "notes_on_the_results": {"notes": ["The free electrons' plasma energy is 3.47 eV (3.7 at 45° from a, 3.5 along b and 3.2 at 24° from c). The plasmon is given for light polarised in the direction in which the crystal conducts best. With the transitions between bands, the lowest plasmon lies at 2.02 eV, where that polarisation's ε₁ rises through zero and ε₂, with the free electrons' part, is 4.6. With such a loss a zero counts only if its width is under a fifth of its energy, and this one's width is 0.35 eV.", "Up to 8 eV, the mean ε₂ of the transitions between bands has a local peak of 13 at 3.3 eV. For light polarised in the direction in which the crystal conducts best, the ε₂ of the transitions between bands is already over 1 at 0.3 eV, the lowest energy that is looked at, so no onset is given. It is over 1 at the plasmon, so no clear window, in which it would stay under 1, opens there.", "At 633 nm, by axis, ε is −1.8 + 3.7i along b, −1.6 + 4.4i at 52° from a and 5.2 + 5.2i at 31° from c. Depending on the polarisation, the reflectance runs from 25 to 41%, a contrast of 16 points.", "Between 0.5 and 5 eV, a small sphere of it in water absorbs with its most prominent peak at 1.89 eV, where its cross-section for each volume is 38 μm² per μm³ and ε is −3.4 + 3.7i for the polarisation that absorbs most. By 5 eV that cross-section has risen further, to 71. The sphere's plasmon needs ε₁ near −3.5 and a small ε₂.", "From 5.01 eV to 5.41 eV, ε₁ is negative for one polarisation and positive for another, and that is the widest of several such stretches. But to count as hyperbolic it has to be larger in size than ε₂ in both, and no such range is 0.05 eV wide. Within that stretch it comes nearest at 5.20 eV, where ε is −1.9 + 6.4i at 55° from c and 0.80 + 5.6i at 34° from a."]}, "run_times": {"this_property": ["r²SCAN single point with independent-particle optics (12 atoms, 256 k-points, 128-point k-mesh for the optics, 177 bands, k·p interpolation between the k-points): 38 s on 16 vCPUs (AMD EPYC)."]}}